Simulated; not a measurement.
{"formula": "KPb", "space_group": "I4_1/acd", "property": "electronic permittivity and Born charges", "method": {"name": "HSE06 perturbation theory, with the ions held, on the structure from r²SCAN", "program": "dft", "known_error": "In our tests of HSE06 on 19 crystals without moments, the electronic permittivity was typically 2% from the measured one, and at worst 35% too low."}, "notes": ["The structure's stability wasn't tested in HSE06.", "The values leave out spin–orbit coupling."], "caution": "Some of these results are doubtful; see the notes after them.", "structure": {"origin_choice": 2, "cell": {"a": 11.614, "c": 19.024}, "sites": [["K", "16e", 0.1315, 0, 0.25], ["K", "16f", 0.1234, 0.3734, 0.125], ["Pb", "32g", 0.063, 0.1317, 0.4332]], "relaxed_in": "r²SCAN", "starting_structure": "a measured one from the Crystallography Open Database"}, "values": {"electronic_permittivity": null, "refractive_index": null, "principal_refractive_indices": null, "birefringence": null, "reflectance_below_the_gap": null, "electronic_polarisability_Å3_per_formula_unit": null, "electronic_permittivity_tensor": null, "born_charges_e": null}, "ground_state": {"method": "r²SCAN", "program": "dft", "energy_above_hull_meV_per_atom": 0, "magnetic_order": "none"}, "notes_on_the_results": {"notes": ["Those differ slightly, which adds to the error of any difference between the runs, and can by itself fail a check.", "The numbers that follow are only as calculated, and are too unsure to count as results. The response to a field didn't converge with the k-points of our usual mesh, and no finer one was run.", "Electronic permittivity ε∞, with the ions held: 9.97 in the plane of a and b and 10.48 along c, with a mean of 10.14. Well below the gap and above the vibrations, the mean gives a refractive index of 3.184, and the birefringence is 0.080, with the higher index for a field along c.", "Born charges in e, as means over directions: K1 +1.21 (principal values +0.71, +1.23 and +1.68), K2 +1.19 (principal values +0.75, +1.35 and +1.49), Pb −1.20 (principal values −2.75, −0.67 and −0.18).", "Where the gap without exact exchange is narrow or closed, as it is here, HSE06's electronic permittivity can be far off.", "The remaining notes are on the crystal's structure and ground state.", "Spin–orbit coupling narrows the gap in r²SCAN little, if at all. In our tests on such compounds of Pb, Bi or Po, that gap was typically 20 to 30% narrower than HSE06's, which may itself be too wide."]}, "run_times": {"this_property": ["HSE06 single point (32 atoms, 2×2×2 k-mesh): 60 s on 16 vCPUs (Intel Xeon).", "HSE06 DFPT permittivity and Born charges with their ground state (32 atoms, 2×2×2 k-mesh): 94 min on 32 vCPUs (Intel Xeon).", "r²SCAN DFPT permittivity and Born charges with their ground state (32 atoms, 2×2×2 k-mesh): 8.2 min on 16 vCPUs (Intel Xeon).", "r²SCAN DFPT permittivity and Born charges with their ground state (32 atoms, 16 k-points, further k-points of its own for the field's response): 2.9 min on 16 vCPUs (Intel Xeon).", "Together these used 53 vCPU-hours."]}}